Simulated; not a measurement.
{"material": "amorphous Mg₀.₇Tb₀.₃O₁.₁₅ on GaN", "family": "amorphous insulators on GaN and silicon carbide", "design": {"channel": "GaN", "host": "Mg", "guest": "Tb", "share": 0.3, "nitrogen": 0}, "what": "one cell of amorphous Mg₀.₇Tb₀.₃O₁.₁₅", "formula": "Mg38Tb16O62", "method": "Quenched from the melt with the learned potential PET-MAD, which also gave the vibrations, and relaxed with its cell in r²SCAN (our DFT code). The gap with vibrations is from one snapshot, so its difference from the gap at rest is noisy. A gap is at Γ. It passes over one filled level for every 20 anions, and up to as many empty ones that are spread over fewer than ten atoms. The optical permittivity is from r²SCAN in VASP.", "check_against_measurements": {"summary": "Barriers for holes were compared with 18 photoemission values from three groups, mostly of simple oxides on GaN. A change of insulator within one group's values was 0.63 eV off, against 1.03 eV for predicting no change, but among the metal oxides alone it was hardly better than predicting no change. Barriers for electrons failed the same check (1.6 eV off, no better than no change), and oxynitrides, the interface's own dipole and the other properties are unchecked.", "properties": {"barrier for holes": {"bar": "missed, with an error in a change of 0.63 eV, where 0.5 was allowed and predicting no change gives 1.03", "least_change_taken_as_resolved": "0.65 eV"}}, "failed": {"barrier for electrons": "an error in a change of 1.63 eV, against a bar of 0.50 and 1.60 for predicting no change"}}, "known_limit": "Against 12 measured cases on GaN and SiC, ten of this method's conduction edges were within about 0.8 eV, as often high as low. MgO's was about 3 eV too low, and that of an oxide of Al and Ti 1.5 eV too high. So a change in the barrier for electrons between insulators was no better than predicting none. Where our DFT code holds a lanthanide's 4f shell in the core, it uses pslibrary's PAW files with an added f projector. That projector was set by agreement with VASP, so a repeat in VASP isn't wholly independent.", "caveats": ["The learned potential treated Tb as Y. DFT has Tb with its 4f shell in the core, so the edges leave out any 4f levels.", "By our own rule, a cell is partly crystallised if its cations' strongest Bragg peak is over half a perfect crystal's. Glassy ones have 0.15 to 0.4 of it, and some lie between.", "The hybrid's gaps of these glasses can miss those of real films by about 2 eV either way. Silica's is 9.9 eV against a measured 8.9 (Afanas'ev and Stesmans, 2000), and MgO's barriers on GaN are 2.3 eV for holes and 0.1 for electrons, against a measured 1.2 and 2.8 (Supardan and colleagues, 2019)."], "quench_ps": 15.0, "partly_crystallised": false, "density_g_cm3": 4.95, "optical_permittivity_zz": 3.3, "gap_ev": {"r2scan": 3.609, "hse06": 4.562, "dielectric_dependent_pbe0": 5.777, "dielectric_dependent_pbe0_with_vibrations": 5.459}, "cations": {"Mg": {"anions_around": 4.447, "median_bond_angstrom": 1.998}, "Tb": {"anions_around": 6.25, "median_bond_angstrom": 2.31}}, "largest_force_left_ev_angstrom": 0.041, "structure_from_learned_potential": {"lattice_angstrom": [[11.414, 0.0, 0.0], [0.0, 11.414, 0.0], [0.0, 0.0, 11.414]], "sites_fractional": [["O", 0.3885, 0.8859, 0.4777], ["O", 0.2242, 0.6986, 0.8218], ["Tb", 0.2094, 0.1491, 0.3652], ["Tb", 0.4671, 0.4994, 0.5658], ["Mg", 0.2361, 0.443, 0.2808], ["O", 0.5651, 0.5586, 0.2341], ["O", 0.3536, 0.4752, 0.1583], ["Mg", 0.1172, 0.2863, 0.8922], ["Mg", 0.6939, 0.5187, 0.137], ["Mg", 0.3617, 0.76, 0.3537], ["O", 0.266, 0.2229, 0.0341], ["Mg", 0.2099, 0.7257, 0.9927], ["Mg", 0.8464, 0.1118, 0.2645], ["O", 0.5898, 0.9665, 0.1439], ["Mg", 0.3922, 0.7341, 0.8264], ["O", 0.7385, 0.2568, 0.8545], ["Mg", 0.6992, 0.7279, 0.9899], ["Mg", 0.7363, 0.8912, 0.2015], ["Mg", 0.8859, 0.3658, 0.1682], ["Mg", 0.1251, 0.6875, 0.2722], ["O", 0.1084, 0.0546, 0.2237], ["O", 0.9937, 0.8436, 0.7933], ["O", 0.3557, 0.3912, 0.4119], ["O", 0.6875, 0.8764, 0.365], ["Mg", 0.8646, 0.3717, 0.9315], ["Mg", 0.1494, 0.8174, 0.7242], ["O", 0.121, 0.5397, 0.3642], ["O", 0.8307, 0.0138, 0.1178], ["O", 0.6064, 0.5831, 0.0021], ["O", 0.5568, 0.073, 0.5185], ["O", 0.153, 0.7552, 0.565], ["Mg", 0.0714, 0.492, 0.0166], ["O", 0.6354, 0.767, 0.5651], ["Tb", 0.6537, 0.8541, 0.7457], ["Tb", 0.9581, 0.9385, 0.977], ["O", 0.8688, 0.7694, 0.9876], ["Mg", 0.4731, 0.8642, 0.067], ["Mg", 0.9197, 0.1618, 0.8225], ["O", 0.9759, 0.7706, 0.3032], ["O", 0.9831, 0.1003, 0.6743], ["O", 0.7814, 0.2229, 0.537], ["O", 0.0391, 0.552, 0.6997], ["O", 0.1225, 0.0205, 0.4741], ["O", 0.7532, 0.9756, 0.6223], ["Tb", 0.3921, 0.2865, 0.7577], ["Mg", 0.1067, 0.2071, 0.1223], ["Tb", 0.2307, 0.0457, 0.9111], ["O", 0.3858, 0.7261, 0.0008], ["O", 0.2154, 0.8296, 0.304], ["O", 0.4748, 0.6176, 0.7176], ["O", 0.4754, 0.3949, 0.8946], ["Tb", 0.672, 0.0459, 0.9929], ["Mg", 0.4635, 0.6159, 0.1083], ["Mg", 0.0243, 0.938, 0.3421], ["Tb", 0.4843, 0.2298, 0.4429], ["O", 0.1416, 0.8845, 0.0104], ["Tb", 0.9168, 0.6673, 0.8201], ["O", 0.8353, 0.5096, 0.2447], ["Tb", 0.0184, 0.6321, 0.5184], ["O", 0.5026, 0.1198, 0.7725], ["O", 0.9224, 0.4553, 0.5045], ["Mg", 0.153, 0.1128, 0.6445], ["Mg", 0.2424, 0.342, 0.5379], ["O", 0.8865, 0.0207, 0.4061], ["Mg", 0.5634, 0.548, 0.8458], ["O", 0.2332, 0.9711, 0.7224], ["O", 0.1983, 0.443, 0.9136], ["O", 0.6748, 0.1189, 0.3067], ["O", 0.3147, 0.1786, 0.5492], ["O", 0.5906, 0.3403, 0.3298], ["O", 0.3925, 0.1266, 0.2941], ["O", 0.0512, 0.1155, 0.9431], ["Tb", 0.6677, 0.1813, 0.6881], ["O", 0.9094, 0.5371, 0.9698], ["Mg", 0.4666, 0.7575, 0.5807], ["Mg", 0.9485, 0.1483, 0.5136], ["Mg", 0.7248, 0.0668, 0.4635], ["Mg", 0.9033, 0.9572, 0.7059], ["O", 0.7345, 0.3525, 0.0844], ["O", 0.3484, 0.9866, 0.062], ["Mg", 0.7266, 0.6337, 0.6157], ["Mg", 0.3989, 0.1391, 0.1154], ["O", 0.8154, 0.0166, 0.853], ["Mg", 0.4654, 0.4438, 0.287], ["O", 0.4404, 0.6458, 0.4478], ["Mg", 0.2148, 0.9322, 0.1595], ["O", 0.6575, 0.531, 0.4998], ["O", 0.4648, 0.8544, 0.7241], ["O", 0.5516, 0.1939, 0.0607], ["Mg", 0.9907, 0.3879, 0.6491], ["Tb", 0.9086, 0.6655, 0.151], ["O", 0.0062, 0.3331, 0.0522], ["Mg", 0.6394, 0.2446, 0.1988], ["O", 0.5352, 0.3184, 0.6179], ["O", 0.9711, 0.3234, 0.8038], ["Tb", 0.4077, 0.0137, 0.6366], ["O", 0.6106, 0.8675, 0.9353], ["O", 0.1097, 0.634, 0.1079], ["Tb", 0.5234, 0.9729, 0.3233], ["O", 0.1446, 0.3018, 0.2716], ["Mg", 0.6139, 0.3157, 0.9616], ["Tb", 0.6201, 0.6868, 0.3532], ["Tb", 0.7632, 0.3867, 0.4234], ["O", 0.7218, 0.665, 0.7902], ["Mg", 0.7826, 0.849, 0.5033], ["Mg", 0.2152, 0.8808, 0.4798], ["Mg", 0.0262, 0.3767, 0.3824], ["O", 0.2249, 0.2016, 0.7835], ["O", 0.4755, 0.7886, 0.2382], ["O", 0.7267, 0.7229, 0.1699], ["Mg", 0.2014, 0.5369, 0.7664], ["O", 0.3014, 0.4361, 0.6619], ["O", 0.8944, 0.2731, 0.309], ["O", 0.0849, 0.2763, 0.5216], ["O", 0.8696, 0.7277, 0.5903], ["Mg", 0.3307, 0.3887, 0.0104]]}, "structure_after_r2scan": {"lattice_angstrom": [[11.509, 0.077, 0.148], [0.077, 11.586, 0.003], [0.148, 0.003, 11.219]], "sites_fractional": [["O", 0.3855, 0.8855, 0.48], ["O", 0.2227, 0.6974, 0.8219], ["Tb", 0.2125, 0.1527, 0.3632], ["Tb", 0.4657, 0.4969, 0.5664], ["Mg", 0.2379, 0.4435, 0.284], ["O", 0.5627, 0.5593, 0.2358], ["O", 0.3546, 0.4779, 0.1591], ["Mg", 0.1181, 0.2875, 0.8908], ["Mg", 0.6935, 0.5161, 0.1384], ["Mg", 0.358, 0.7598, 0.3565], ["O", 0.2708, 0.2239, 0.0291], ["Mg", 0.2082, 0.7271, 0.9945], ["Mg", 0.8454, 0.1125, 0.2627], ["O", 0.59, 0.9643, 0.1457], ["Mg", 0.3891, 0.7312, 0.8285], ["O", 0.7401, 0.2674, 0.8475], ["Mg", 0.6995, 0.726, 0.9914], ["Mg", 0.7365, 0.8914, 0.2012], ["Mg", 0.8859, 0.3654, 0.1678], ["Mg", 0.1245, 0.6902, 0.2688], ["O", 0.1135, 0.0574, 0.221], ["O", 0.9897, 0.8462, 0.7896], ["O", 0.356, 0.3893, 0.4122], ["O", 0.6889, 0.8808, 0.3679], ["Mg", 0.8649, 0.3773, 0.9281], ["Mg", 0.1478, 0.8176, 0.7262], ["O", 0.1195, 0.5422, 0.3598], ["O", 0.8287, 0.0131, 0.1171], ["O", 0.6083, 0.5836, 0.0036], ["O", 0.5569, 0.0676, 0.5208], ["O", 0.1501, 0.757, 0.5639], ["Mg", 0.0708, 0.4928, 0.0146], ["O", 0.6327, 0.7619, 0.5624], ["Tb", 0.6494, 0.8485, 0.7431], ["Tb", 0.9582, 0.9394, 0.9758], ["O", 0.8681, 0.7705, 0.9878], ["Mg", 0.4738, 0.8632, 0.0694], ["Mg", 0.9214, 0.1664, 0.8236], ["O", 0.9754, 0.7722, 0.3051], ["O", 0.9796, 0.1036, 0.6714], ["O", 0.7781, 0.2184, 0.5328], ["O", 0.0427, 0.5511, 0.6985], ["O", 0.1219, 0.0238, 0.4733], ["O", 0.7535, 0.9692, 0.6222], ["Tb", 0.3924, 0.2863, 0.7661], ["Mg", 0.1074, 0.2094, 0.1217], ["Tb", 0.2303, 0.0471, 0.9108], ["O", 0.3835, 0.7272, 0.0052], ["O", 0.2139, 0.8293, 0.3025], ["O", 0.4736, 0.6162, 0.7208], ["O", 0.4777, 0.398, 0.899], ["Tb", 0.6691, 0.0437, 0.9914], ["Mg", 0.4637, 0.6151, 0.1081], ["Mg", 0.0275, 0.9404, 0.341], ["Tb", 0.4902, 0.2264, 0.4415], ["O", 0.1429, 0.8859, 0.0094], ["Tb", 0.9152, 0.6697, 0.816], ["O", 0.8329, 0.5076, 0.2457], ["Tb", 0.02, 0.6318, 0.5171], ["O", 0.5012, 0.1174, 0.7794], ["O", 0.9215, 0.4538, 0.5054], ["Mg", 0.149, 0.1121, 0.6422], ["Mg", 0.2465, 0.3358, 0.5429], ["O", 0.8886, 0.0222, 0.4028], ["Mg", 0.5659, 0.5482, 0.8467], ["O", 0.2278, 0.9692, 0.7197], ["O", 0.2005, 0.4406, 0.9129], ["O", 0.6736, 0.1219, 0.3077], ["O", 0.317, 0.1755, 0.5456], ["O", 0.5923, 0.343, 0.3267], ["O", 0.3959, 0.1277, 0.2918], ["O", 0.0522, 0.1177, 0.9453], ["Tb", 0.6678, 0.1785, 0.6903], ["O", 0.9097, 0.539, 0.9691], ["Mg", 0.4632, 0.7558, 0.5831], ["Mg", 0.9461, 0.1503, 0.5087], ["Mg", 0.7246, 0.0585, 0.4621], ["Mg", 0.9012, 0.9634, 0.7052], ["O", 0.7366, 0.3526, 0.0836], ["O", 0.3513, 0.9875, 0.0609], ["Mg", 0.7243, 0.6296, 0.6147], ["Mg", 0.4014, 0.1387, 0.1117], ["O", 0.8186, 0.0258, 0.8544], ["Mg", 0.466, 0.4429, 0.2855], ["O", 0.4358, 0.6464, 0.4511], ["Mg", 0.2172, 0.933, 0.158], ["O", 0.6555, 0.5282, 0.5023], ["O", 0.4606, 0.8525, 0.7279], ["O", 0.5546, 0.1948, 0.0592], ["Mg", 0.9951, 0.3894, 0.6478], ["Tb", 0.9071, 0.6643, 0.1532], ["O", 0.0088, 0.3359, 0.0509], ["Mg", 0.6409, 0.2442, 0.1968], ["O", 0.5341, 0.3134, 0.6197], ["O", 0.975, 0.3241, 0.803], ["Tb", 0.4059, 0.0151, 0.6408], ["O", 0.6118, 0.8642, 0.9371], ["O", 0.1071, 0.6349, 0.1041], ["Tb", 0.5209, 0.9716, 0.3281], ["O", 0.1485, 0.3053, 0.2681], ["Mg", 0.6162, 0.3181, 0.9613], ["Tb", 0.6171, 0.689, 0.3535], ["Tb", 0.763, 0.3847, 0.4245], ["O", 0.7195, 0.6617, 0.7914], ["Mg", 0.7843, 0.8429, 0.5025], ["Mg", 0.2134, 0.8857, 0.4853], ["Mg", 0.0274, 0.3763, 0.3809], ["O", 0.2244, 0.1996, 0.7785], ["O", 0.4765, 0.7906, 0.2425], ["O", 0.7255, 0.7238, 0.1733], ["Mg", 0.2025, 0.5368, 0.7662], ["O", 0.3028, 0.4324, 0.6651], ["O", 0.8993, 0.2704, 0.3076], ["O", 0.0886, 0.2779, 0.5205], ["O", 0.866, 0.7213, 0.5923], ["Mg", 0.3298, 0.3906, 0.0131]]}, "run_times": ["r²SCAN and HSE06 on the channel's crystal in our DFT code (4 atoms): 11 s on 16 vCPUs (Intel Xeon).", "melt, quench and vibrations of the glass with PET-MAD, 6 runs (116 atoms): 1,697 to 2,858 s each on 4 vCPUs (AMD EPYC).", "r²SCAN relaxation of the glass in our DFT code, 6 runs (116 atoms): 126 to 514 s each on 16 vCPUs (Intel Xeon).", "levels of the glass in our DFT code, once with HSE06 and twice with dielectric-dependent PBE0, 6 runs (116 atoms): 376 to 1,249 s each on 16 vCPUs (Intel Xeon).", "melt and quench of the insulator on the channel with PET-MAD, 10 runs (306 atoms): 1,221 to 1,643 s each on 16 vCPUs (AMD EPYC, Intel Xeon).", "r²SCAN relaxation of the stack in our DFT code, 10 runs (396 atoms): 517 to 2,333 s each on 16 vCPUs (Intel Xeon)."]}